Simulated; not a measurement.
{"material": "amorphous Hf₇₁Al₁₉Zr₁₀ oxide", "nominal_atomic_percent": {"Al": 6.54, "Hf": 24.44, "O": 65.58, "Zr": 3.44}, "how_its_cells_were_made": "The learned potential PET-MAD-S 1.6 cooled 6 melts of about 99 atoms (starting temperature 4000 to 4400 K) at 88 to 97 K/ps, with its pressure corrected to DFT's, to 45% of their starting temperature, and then to 300 K in a few ps. VASP, in r²SCAN+rVV10 without spin, then relaxed each glass's atoms and volume at 0 K. Springs kept the hot anions from pairing. So fast a quench leaves more disorder than a real glass has, and the composition may really crystallise or unmix.", "cell": "Number 1 of 6. One cell's values scatter about the glass's.", "atoms_in_the_cell": {"Al": 6, "Hf": 24, "O": 65, "Zr": 4}, "structure": {"method": "A learned potential's quench, last relaxed in r²SCAN+rVV10 by our DFT code.", "cubic_cell_side_angstrom": 10.647, "positions_angstrom": {"Al": [[0.32, 4.87, 9.11], [7.16, 5.27, 9.45], [0.8, 6.29, 4.93], [0.03, 8.28, 2.7], [5.86, 10.26, 8.25], [7.03, 8.23, 10.29]], "Hf": [[4.92, 9.41, 4.7], [0.08, 1.32, 5.57], [6.81, 3.04, 0.7], [9.29, 0.06, 0.07], [9.81, 8.81, 5.58], [1.84, 5.67, 1.59], [5.51, 2.41, 3.75], [2.59, 10.11, 7.02], [6.04, 7.62, 6.96], [4.49, 6.31, 0.3], [0.01, 7.78, 8.45], [5.96, 4.3, 6.71], [8.56, 2.5, 8.56], [1.94, 9.27, 0.09], [3.02, 2.66, 0.84], [4.78, 2.2, 8.73], [9.21, 5.59, 0.92], [7.87, 0.05, 3.09], [8.44, 4.02, 3.84], [7.31, 0.94, 6.0], [2.62, 0.06, 2.98], [3.82, 5.84, 4.32], [5.3, 10.09, 1.17], [3.1, 6.65, 7.6]], "O": [[3.27, 10.64, 0.91], [4.99, 2.51, 0.18], [7.93, 7.59, 5.73], [6.9, 1.09, 8.01], [4.28, 3.63, 7.54], [6.52, 3.52, 8.75], [8.08, 5.91, 2.58], [5.55, 8.09, 0.62], [1.62, 5.81, 8.55], [10.58, 6.99, 6.45], [7.01, 6.0, 7.81], [10.15, 2.87, 4.32], [9.39, 8.9, 7.58], [6.58, 3.66, 2.58], [8.86, 10.55, 4.94], [1.9, 8.31, 7.9], [1.17, 9.45, 2.0], [6.43, 1.04, 1.91], [3.91, 6.21, 2.31], [1.8, 5.72, 3.56], [0.99, 1.0, 3.7], [2.9, 2.43, 9.47], [10.55, 3.29, 8.57], [2.54, 7.4, 0.32], [1.57, 1.51, 6.93], [9.67, 5.97, 8.56], [4.11, 8.52, 6.65], [8.4, 4.2, 10.19], [7.74, 2.04, 4.06], [8.04, 1.68, 10.45], [5.39, 10.61, 9.93], [6.35, 9.69, 6.4], [8.26, 3.92, 7.02], [0.67, 10.03, 6.03], [9.45, 0.68, 1.97], [5.98, 0.44, 4.37], [4.11, 9.36, 2.85], [4.59, 6.75, 8.95], [4.51, 4.06, 4.43], [7.76, 9.56, 0.51], [0.01, 6.84, 1.74], [3.17, 10.4, 4.97], [4.82, 5.99, 6.42], [0.38, 4.96, 0.2], [1.06, 1.61, 0.56], [5.4, 7.4, 4.53], [9.83, 5.39, 4.76], [9.9, 0.85, 9.02], [1.7, 3.59, 2.13], [3.76, 1.78, 2.71], [6.57, 8.64, 8.64], [9.03, 8.64, 3.31], [6.04, 5.05, 0.18], [2.02, 10.46, 9.03], [9.11, 1.62, 6.72], [6.59, 9.1, 3.04], [10.61, 9.0, 10.21], [7.21, 5.19, 5.05], [6.04, 2.51, 5.81], [9.28, 3.75, 1.97], [7.96, 6.76, 10.36], [2.37, 6.14, 5.79], [4.33, 0.46, 7.63], [0.61, 7.97, 4.31], [3.21, 4.65, 0.37]], "Zr": [[0.14, 2.37, 2.38], [7.34, 7.31, 3.75], [1.13, 1.65, 8.94], [8.84, 5.75, 6.56]]}}, "density": {"method": "The volume that VASP's r²SCAN+rVV10 gave after the learned potential's quench.", "known_error": "It was 4% from the measured density (root mean square) in 45 oxide glasses and dense films.", "g_per_cm3": 8.05}, "thermal_conductivity": {"method": "Calculated by the harmonic theory of Allen and Feldman, in r²SCAN+rVV10 without spin, by our plane-wave PAW DFT code. That relaxed the cell's atoms again at its volume, to 0.003 eV/Å, and found its force constants by perturbation theory, at 500 eV and Γ. They were interpolated to 4×4×4 wavevectors, with the long-ranged forces of the Born charges. A mode's diffusivity sums its couplings to the others by the heat flux, and we gave that sum's delta function a Gaussian's standard deviation of 1.2 meV, which is four spacings of the lower half of the modes. The modes have Bose–Einstein statistics, and the structure is frozen at every temperature. Anharmonicity, the long free paths of sound waves, any electrons' heat and a film's interfaces are left out.", "known_error": "It usually reads low, and it failed its check on films. For about 55 bulk oxide glasses at room temperature, it gave a median 0.8 of the measured value, and 0.65 to 1.1 for eight in ten. About a quarter of those were measured as diffusivities, which we multiplied by our own heat capacities. For 19 oxide and nitride films the median was 0.8 too, but that range was 0.5 to 1.6, and it predicted the changes between one laboratory's films no better than assuming none. In–Zn and In–Ga–Zn oxides read 0.45 to 0.75, and no oxide of Hf or Zr could be checked. Other temperatures are nearly unchecked, and the cold values can be much lower still, as Si₃N₄'s was at 100 K.", "at_300_k_w_per_m_k": 0.835, "along_x_y_and_z_at_300_k_w_per_m_k": [0.782, 0.829, 0.895], "by_temperature_w_per_m_k": {"100 K": 0.391, "150 K": 0.553, "200 K": 0.677, "250 K": 0.769, "300 K": 0.835, "400 K": 0.92, "500 K": 0.967, "600 K": 0.996}}, "dielectric_response": {"method": "Perturbation theory in r²SCAN+rVV10 by our DFT code, on a shifted 2×2×2 mesh, with the ions' part from the harmonic modes at Γ. One soft mode can dominate that part in a cell.", "known_error": "These weren't themselves checked against measurements. In 356 oxide cells both constants were a median 2% above those of a method in VASP, whose static constant erred by about 25% against measured oxides. That one was 1.6 to 1.8 times too high for five of nine films with much La or Zr, and only 0.4 to 0.6 of the four highest measured constants, those of Nb₂O₅, SrTa₂O₆, LaLuO₃ and a bismuth borate.", "electronic_dielectric_constant": 4.15, "static_dielectric_constant": 16.9, "mean_born_charges_e": {"Al": 3.0, "Hf": 4.91, "O": -2.4, "Zr": 4.95}}, "run_times": ["r²SCAN+rVV10 relaxation, perturbation theory with a field and Allen–Feldman sums in our DFT code (99 atoms): 683 s on 16 vCPUs (AMD EPYC)."]}